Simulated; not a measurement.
{"formula": "Cu2NiF6", "space_group": "C2/m", "property": "electric field gradients and quadrupole couplings", "method": {"name": "r²SCAN+U (U = 3 eV on Cu and 2.4 eV on Ni)", "program": "our DFT code", "known_error": "In our tests on 74 crystals, none a known magnet or with a U, 83 quadrupole couplings lay typically 10% from the measured ones, but small ones can be far off, and in four salts with nearly degenerate d orbitals Fe's Mössbauer splittings were mostly 1.6 to 3 times too large."}, "notes": ["The gradients are for atoms at rest. Vzz is the tensor's principal value of largest size. A coupling is the size of eQVzz/h, for the isotope's tabulated quadrupole moment Q (Stone, IAEA, INDC(NDS)-0833, 2021). A site's number counts its element's sites in the structure's order.", "The gradient at Ni is less sure than the known error says. In our repeats of gradients over 0.3 × 10²¹ V/m² that passed our other checks, our DFT code's and VASP's sizes differed by over a quarter at 17 of 48 sites of Ni and 12 of 44 of Ir, against 4% of all others.", "The gradients are those of the magnetic state, whose order, uneven filling of the orbitals or slight distortion can give a site a gradient or an asymmetry that the structure's symmetry forbids. Where it makes a site's atoms differ, the largest is given. An NQR line leaves out the hyperfine field of that order, which would split it.", "The remaining notes are on the crystal's structure and ground state.", "In our tests on five chlorides and bromides, the gap in r²SCAN with a U was up to 1.5 eV too narrow. We have tested no fluoride, whose gap may be several eV too narrow.", "r²SCAN+U can choose the wrong magnetic order, or give one to a crystal that really has none.", "Where Cu is beyond divalent, the gap and the moments can be false: r²SCAN with a U gave both to LaCuO₃, whose films are paramagnetic metals (Wang et al., arXiv:2504.07369, 2025).", "With a U, an order of the d orbitals can distort a crystal far more than it really does."], "caution": "Some of these results are doubtful; see the notes after them.", "structure": {"cell": {"a": 5.362, "b": 8.436, "c": 4.45, "beta": 94.1}, "sites": [["Cu", "4g", 0, 0.3279, 0], ["Ni", "2c", 0, 0, 0.5], ["F", "4i", 0.3387, 0, 0.7632], ["F", "8j", 0.1495, 0.1664, 0.2504]], "relaxed_in": "r²SCAN+U (U = 3 eV on Cu and 2.4 eV on Ni)", "starting_structure": "a calculated one from the Alexandria database"}, "values": {"sites": {"Cu": {"Vzz_1e21_V_per_m2": -24.8, "asymmetry": 0.05, "Vzz_axis": "at 89° to its shortest bond (to F)", "isotope": "63Cu", "quadrupole_coupling_size_MHz": 132, "highest_NQR_line_MHz": 66.0}, "Ni": {"Vzz_1e21_V_per_m2": 4.46, "asymmetry": 0.01, "isotope": "61Ni", "quadrupole_coupling_size_MHz": 17.5, "highest_NQR_line_MHz": 8.73}, "F1": {"Vzz_1e21_V_per_m2": -10.2, "asymmetry": 0.39}, "F2": {"Vzz_1e21_V_per_m2": 10.5, "asymmetry": 0.86}}}, "ground_state": {"method": "r²SCAN+U", "program": "our DFT code", "energy_above_hull_meV_per_atom": 39, "magnetic_order": "ferrimagnetic"}, "notes_on_the_results": {"notes": ["By Löwdin's projections, Cu's d orbitals hold 9.16 electrons, and dxy + dx²−y² − (dxz + dyz)/2 − dz² is −0.78, with z along the axis of Vzz. These counts move charge from anions to cations, so they compare only between sites with like neighbours, and to about 0.03 electron. A positive imbalance makes Vzz more positive, but uneven p orbitals, which aren't counted, often outweigh it.", "Where the asymmetry is near 1, Vzz's sign and axis say little.", "The remaining notes are on the crystal's structure and ground state.", "The crystal's relaxation began in space group P-31m with 9 atoms in the primitive cell, and didn't keep that symmetry.", "In rougher runs, whose k-points may differ, another magnetic order has nearly the lowest one's energy, and a gap in r²SCAN+U that is about 0.3 eV wider.", "The electrons with a U may settle in several states, and this is the lowest that a search found in this cell."]}, "run_times": {"this_property": ["Our DFT code, r²SCAN+U single point with electric field gradients (9 atoms, 360 k-points, spin-polarised): 19 s on 16 vCPUs (AMD EPYC).", "Our DFT code, r²SCAN+U single point (9 atoms, 360 k-points, spin-polarised): 17 s on 16 vCPUs (AMD EPYC).", "Together these used 9.6 vCPU-minutes."]}}